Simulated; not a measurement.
{"formula": "RbIn(CO3)2", "space_group": "R-3", "property": "relaxed structure and formation energy", "method": {"name": "r²SCAN", "program": "dft", "known_error": "On oxides and halides in our tests, it missed measured formation enthalpies by 0.07 eV per atom and volumes by 1% on average. Its competing phases and elements may have used any of our builds. Put on one zero, their energies agreed within 0.13 meV per atom in nine of ten, but about one magnetic run in fifty ended in another state."}, "notes": ["A learned potential took the relaxation's first steps, and DFT finished it. No distortion of lower symmetry was looked for, except any that an order of spins or orbitals brings, so the crystal may be unstable against one.", "The hull is built from a list of measured and predicted phases of these elements, in the same method. Most of those were relaxed by a learned potential and then loosely by DFT, which in a few left the potential's cell as it was.", "Our list of phases has no other structure of this formula, so none was compared.", "The gap in r²SCAN is typically 20 to 30% too narrow, by our tests."], "values": {"formation_energy_eV_per_atom": -1.734, "energy_above_hull_meV_per_atom": 0, "cohesive_energy_eV_per_atom": 5.28, "band_gap_eV": 4.11, "gap_is_direct": false, "least_direct_gap_eV": 4.68, "density_g_per_cm3": 3.77, "volume_Å3_per_atom": 14.12, "magnetic_order": "none", "dimensions_of_bonding": 3, "is_polar": false, "nearest_neighbours_Å": {"C–O": 1.29, "In–O": 2.16, "Rb–O": 2.87}, "neighbours": {"Rb": "6 O at 2.87 Å [6 more O at 3.63 Å]", "In": "6 O at 2.16 Å [InO₆ octahedron]", "C": "3 O at 1.29 Å", "O": "1 C at 1.29 Å, 1 In at 2.16 Å (C–O–In 128°) and 1 Rb at 2.87 Å"}, "lowest_mixture_of_other_formulas": [{"formula": "Rb2C2O5", "space_group": "P2_1", "share_of_atoms": 0.45, "formation_energy_eV_per_atom": -1.755, "structure_is_from": "our own calculations"}, {"formula": "CO2", "space_group": "Pa-3", "share_of_atoms": 0.3, "formation_energy_eV_per_atom": -1.365, "structure_is_from": "the Materials Project"}, {"formula": "In2O3", "space_group": "Ia-3", "share_of_atoms": 0.25, "formation_energy_eV_per_atom": -1.851, "structure_is_from": "the Materials Project"}], "energy_above_that_mixture_meV_per_atom": -73}, "structure": {"cell": {"a": 4.984, "c": 19.69}, "sites": [["Rb", "3a", 0, 0, 0], ["In", "3b", 0, 0, 0.5], ["C", "6c", 0, 0, 0.2277], ["O", "18f", 0.0367, 0.2742, 0.2294]], "relaxed_in": "r²SCAN", "before_relaxation": {"source": "a guess, made by putting other elements into another crystal's structure, and relaxing or resizing it with learned potentials", "space_group": "R-3", "cell": {"a": 4.983, "c": 19.72}, "sites": [["Rb", "3a", 0, 0, 0], ["In", "3b", 0, 0, 0.5], ["C", "6c", 0, 0, 0.2273], ["O", "18f", 0.034, 0.2734, 0.2291]]}}, "notes_on_the_results": {"notes": ["Through its 6 O, In shares corners with 6 C. Through its 3 O, C shares corners with 3 In. That count leaves out Rb.", "The formation energy is relative to bcc Rb, tetragonal In, graphite and O₂ molecules.", "The relaxed crystal is itself among the listed phases, one built by analogy with a form of NaInC₂O₆.", "No moments survive from a start with parallel spins.", "The band gap is indirect, from the zone-boundary point k = (0.5, 0, 0.5) to Γ. The least direct gap lies at Γ. Here k is in the reciprocal axes of the conventional cell."]}, "run_times": {"relaxation_and_ground_state": ["The learned potential PET-MAD, first guess at the structure, which DFT may not use (10 atoms): 12 s on 4 vCPUs (AMD EPYC).", "r²SCAN single point, 2 runs (10 atoms): 6 s (81 k-points, spin-polarised) and 10 s (320 k-points) on 4 vCPUs (Intel Xeon).", "r²SCAN relaxation (10 atoms, 81 k-points, 5 steps): 7 s on 4 vCPUs (Intel Xeon).", "r²SCAN single point with band energies, 2 runs (10 atoms, 81 k-points): 7 s (bands at 25 k-points) and 8 s (bands at 98 k-points) on 4 vCPUs (Intel Xeon).", "Together these used 3.3 vCPU-minutes."]}}